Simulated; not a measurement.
{"formula": "BaPd5Al2", "space_group": "Immm", "property": "relaxed structure and formation energy", "method": {"name": "r²SCAN", "program": "dft", "known_error": "On alloys and other crystals with few anions or none in our tests, it missed measured formation enthalpies by 0.05 eV per atom and volumes by 1.5% on average. Its competing phases and elements may have used any of our builds. Put on one zero, their energies agreed within 0.13 meV per atom in nine of ten, but about one magnetic run in fifty ended in another state."}, "notes": ["A learned potential took the relaxation's first steps, and DFT finished it. No distortion of lower symmetry was looked for, except any that an order of spins or orbitals brings, so the crystal may be unstable against one.", "The hull is built from a list of measured and predicted phases of these elements, in the same method. Most of those were relaxed by a learned potential and then loosely by DFT, which in a few left the potential's cell as it was.", "In our tests the cohesive energies of 22 transition metals missed by 0.4 eV per atom on average, and a compound carries its elements' errors in proportion.", "The states at the Fermi level are averaged over about 0.1 eV.", "A label such as Pd1 counts that element's sites, in the structure's order.", "The formation energy is relative to bcc Ba, fcc Pd (ferromagnetic in r²SCAN, unlike the real metal; the moments lower that metal by about 10 meV per Pd atom) and fcc Al.", "Our list of phases has no other structure of this formula, so none was compared."], "structure": {"cell": {"a": 4.007, "b": 7.019, "c": 10.517}, "sites": [["Ba", "2a", 0, 0, 0], ["Pd", "2d", 0.5, 0, 0.5], ["Pd", "8l", 0, 0.1951, 0.3474], ["Al", "4j", 0.5, 0, 0.2721]], "relaxed_in": "r²SCAN", "before_relaxation": {"source": "a guess, made by putting other elements into a known structure and scaling its cell", "space_group": "Immm", "cell": {"a": 4.048, "b": 7.212, "c": 10.367}, "sites": [["Ba", "2a", 0, 0, 0], ["Pd", "2d", 0.5, 0, 0.5], ["Pd", "8l", 0, 0.1924, 0.3503], ["Al", "4j", 0.5, 0, 0.2646]]}}, "values": {"formation_energy_eV_per_atom": -0.714, "energy_above_hull_meV_per_atom": 71, "cohesive_energy_eV_per_atom": 4.43, "band_gap_eV": 0.0, "states_at_fermi_level_per_eV_per_atom": 0.28, "unenhanced_sommerfeld_coefficient_mJ_per_K2_per_mol_of_atoms": 0.65, "density_g_per_cm3": 8.12, "volume_Å3_per_atom": 18.49, "magnetic_order": "none", "dimensions_of_bonding": 3, "is_polar": false, "nearest_neighbours_Å": {"Pd–Al": 2.4, "Ba–Pd": 3.34}, "neighbours": {"Ba": "14 Pd (8 at 3.34, 2 at 3.51 and 4 at 3.90 Å), 4 Al at 3.49 Å and 2 Ba at 4.01 Å", "Pd1": "2 Al at 2.40 Å (180° apart), 8 Pd at 2.91 Å and 2 Ba at 3.51 Å", "Pd2": "3 Al (1 at 2.48 and 2 at 2.55 Å), 6 Pd at 2.74 to 3.21 Å and 2 Ba at 3.34 Å", "Al": "7 Pd (1 at 2.40, 2 at 2.48 and 4 at 2.55 Å) and 2 Ba at 3.49 Å"}, "lowest_mixture_of_other_formulas": [{"formula": "Pd5Al3", "space_group": "Pbam", "share_of_atoms": 0.5, "formation_energy_eV_per_atom": -0.853, "structure_is_from": "the Materials Project"}, {"formula": "BaPd2", "space_group": "Fd-3m", "share_of_atoms": 0.375, "formation_energy_eV_per_atom": -0.648, "structure_is_from": "the Materials Project"}, {"formula": "PdAl", "space_group": "P2_13", "share_of_atoms": 0.125, "formation_energy_eV_per_atom": -0.926, "structure_is_from": "the Materials Project"}], "energy_above_that_mixture_meV_per_atom": 71}, "notes_on_the_results": {"notes": ["No lower state came from starting with parallel spins.", "Its electrons could fill whole bands, but these overlap the next by at least 1.52 eV."]}, "run_times": {"relaxation_and_ground_state": ["The learned potential PET-MAD, first guess at the structure, which DFT may not use (8 atoms): 13 s on 4 vCPUs (AMD EPYC).", "r²SCAN single point, 5 runs (8 atoms): from 8 s (288 k-points, light settings) to 18 s (288 k-points, spin-polarised, light settings) on 4 vCPUs (AMD EPYC), summing to 60 s.", "r²SCAN relaxation (8 atoms, 288 k-points, 6 steps): 10 s on 16 vCPUs (AMD EPYC).", "r²SCAN single point with band energies (8 atoms, 288 k-points, bands at 244 k-points): 11 s on 16 vCPUs (AMD EPYC).", "Together these used 10 vCPU-minutes."]}}